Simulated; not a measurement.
{"property": "migration barrier of a dopant or an impurity", "host": "Si2N2O", "host_structure": "orthorhombic", "guest": "Cl", "defect": "interstitial Cl", "charge": 1, "unpaired_electrons": 0, "choice_of_charge": "A rough first look in r²SCAN tried the charges +1 and −1. This one was taken as the lowest of those over part of the gap. It needn't be the stable one at a given Fermi level.", "definition": "The highest point of the lowest path that was found on which the guest can travel without end in at least one direction, counted from the defect's lowest form (a form is a relaxed local minimum), at a fixed charge and spin. As for diffusion in equilibrium, the path needn't pass through that form, though a guest that starts there has to get out of it first. The guest may take a host atom's site while that atom stays beside it (within 3.3 Å for the lowest form, unless the path has a lower one, and about 4.7 Å on the way, or 0.3 Å more in the larger cell). It leaves out the energy to form the defect, and any trapping at others.", "method": "Plane-wave PAW DFT in our DFT code, on the host's r²SCAN lattice, with the supercell fixed and all atoms free. Forms were relaxed from many starts and joined by climbing-image elastic bands, in r²SCAN at 420 eV, in 80 sites with one mean-value k-point. The search then went on from its low forms and hops in 240 sites with the Γ point. In all it took 156 relaxations and 100 bands in r²SCAN. r²SCAN's barrier is from single points on the deciding structures, at 520 eV with one mean-value k-point. HSE06's adds to each of those the change from r²SCAN to HSE06 in the 80-site cell, where both relaxed the forms and the bands. HSE06 had no search of its own. The barrier has no spin polarisation. Single points at 420 eV, with the searches' k-points, then tested the lowest form and the highest saddle against r²SCAN's triplet and, if that lay under 2.5 eV above, against a start with opposite spins. Warnings about magnetism can come from those. A charged cell has a uniform background, and no correction, which would nearly cancel in a barrier. There is no zero-point, thermal, spin–orbit or added dispersion term.", "known_errors": "Against measured barriers of interstitials, r²SCAN missed 13 in covalent semiconductors, mostly silicon, by 0.11 eV on average (at worst 0.75 too low); 5 of H, Li and He in TiO₂, SnO₂ and In₂O₃ by 0.42 eV on average (at worst 1.15 too low); and 10 loosely measured ones, most in nitrides, by 0.43 eV on average (at worst 1.15 too low). HSE06 did about as well. None was of a halogen or in HfO₂, ZrO₂ or Al₂O₃, and a measured barrier can include trapping or be along a harder direction. The search can miss a lower form or path. A second one, with other random starts and twice the effort, moved 3 of 97 barriers by over 0.1 eV. VASP, on the same structures, came within 0.02 eV of 18 r²SCAN barriers of closed-shell defects in hosts with a gap, on average, and 0.11 at worst.", "migration_barrier_eV": {"r2SCAN": 0.76, "HSE06": 0.8}, "r2SCAN_barrier_is_for_travel": "along [0 0 1]", "directions": {"about": "These are r²SCAN's as relaxed, and those by extent count from form A. Directions and planes are in the conventional cell, and stand for their equivalents, which together may span more dimensions than one path does. All but the lowest had a lighter search, and so are upper bounds.", "r2SCAN_barriers_by_extent_of_travel_eV": {"along [0 0 1]": 0.77}}, "path": {"about": "Structures and energies here are r²SCAN's as relaxed, before the final single points, and energies count from form A. A letter stands for all of a form's copies by symmetry, and a hop may be taken either way. Up to five of the lowest forms are listed, with those on the path. Other atoms than those named may lie well off their sites.", "forms": {"A": {"r2SCAN_energy_eV": 0.0, "is": "Cl between the sites. Nearest to the guest are 1 N at 1.78 Å."}, "B": {"r2SCAN_energy_eV": 0.3, "is": "Cl between the sites. Nearest to the guest are 2 O at 1.88 to 2.07 Å."}, "C": {"r2SCAN_energy_eV": 0.78, "is": "Cl between the sites. Nearest to the guest are 1 N at 1.79 Å."}, "D": {"r2SCAN_energy_eV": 2.2, "is": "Cl between the sites. Nearest to the guest are 1 O at 1.65 Å."}, "E": {"r2SCAN_energy_eV": 3.24, "is": "Cl 0.7 Å from a site of O, with a displaced O atom 1.6 Å from it. Nearest to the guest are 1 O at 1.63 Å and 1 Si at 2.06 Å."}}, "hops": [{"hop": 1, "between": ["A", "B"], "largest_moves": "Cl by 1.5 Å", "r2SCAN_energies_along_it_eV": [0.0, 0.2, 0.7, 0.52, 0.3]}, {"hop": 2, "between": ["B", "B"], "largest_moves": "Cl by 2.4 Å", "r2SCAN_energies_along_it_eV": [0.3, 0.47, 0.57, 0.77, 0.46, 0.3], "is_the_highest": true}], "a_sequence_of_hops_that_repeats": [1, 2, 1], "at_the_highest_saddle": "Nearest to the guest are 1 O at 1.74 Å."}, "r2SCAN_as_relaxed_by_sites_in_the_supercell_eV": {"80": 0.81, "240": 0.77, "80, for the larger cell's form and saddle": 0.81}, "structures": {"about": "The cells are the host's r²SCAN ones. The atoms are those within 4.5 Å of the guest, in Å from it, as r²SCAN relaxed them. The saddle needn't lie beside the lowest form.", "space_group": "Cmc2_1 (36)", "conventional_cell_ang": [[8.884, 0.0, 0.0], [0.0, 5.501, 0.0], [0.0, 0.0, 4.856]], "supercell_ang": [[8.884, 11.003, 0.0], [8.884, -11.003, 0.0], [8.884, 0.0, -14.568]], "lowest_form": ["Cl 0.00 0.00 0.00", "N 1.40 -0.98 -0.51", "Si 2.58 0.25 0.29", "O -0.38 2.67 -0.03", "O -0.45 -0.71 -2.56", "O -0.39 -0.62 2.63", "Si 1.13 -0.94 -2.35", "N -2.47 -1.16 -0.59", "N 2.20 1.72 -0.50", "Si 1.12 -2.67 0.27", "N 2.16 0.29 1.94", "O -0.44 -2.90 -0.05", "Si 1.20 -0.93 2.72", "Si 1.20 2.95 0.24", "Si -2.04 -1.00 -2.25", "Si -3.29 0.13 0.21", "N -2.84 1.63 -0.54", "Si -2.04 -2.62 0.21", "N -2.85 0.28 1.87", "N 1.53 -2.44 1.91", "Si -1.97 -0.97 2.69", "Si -1.97 2.91 0.22", "N 2.09 0.31 -2.96", "Si 2.50 1.83 -2.21", "N -2.33 -2.47 1.89", "N 1.55 3.05 1.92", "O 4.06 -0.26 -0.06", "Si 2.50 1.83 2.69", "N 1.57 -2.45 -2.97", "N -2.92 0.28 -2.98", "N -2.33 3.03 1.89", "Si -3.26 1.79 -2.21", "N 2.11 -3.79 -0.53"], "highest_saddle": ["Cl 0.00 0.00 0.00", "O 0.00 1.67 0.51", "O 0.00 -1.68 -1.87", "N -2.64 0.79 0.07", "N 2.64 0.79 0.07", "Si 1.76 2.04 0.82", "Si -1.76 2.04 0.82", "N -2.00 -2.01 0.03", "N 2.00 -2.01 0.03", "Si 1.61 -1.90 -1.65", "Si -1.61 -1.90 -1.65", "Si 2.93 -0.77 0.81", "Si -2.93 -0.77 0.81", "O 0.00 -1.52 2.98", "Si 2.91 0.90 -1.65", "Si -2.91 0.90 -1.65", "N 2.49 -0.61 -2.38", "N -2.49 -0.61 -2.38", "N -2.51 -0.62 2.47", "N 2.51 -0.62 2.47", "N -1.95 2.13 -2.37", "N 1.95 2.13 -2.37", "N 1.96 2.14 2.49", "N -1.96 2.14 2.49", "O 0.00 -3.79 0.54", "Si 1.58 -3.51 0.80", "Si -1.58 -3.51 0.80", "N 1.94 3.54 0.05", "N -1.94 3.54 0.05", "Si 1.57 -1.86 3.23", "Si -1.57 -1.86 3.23", "Si -1.58 3.65 -1.64", "Si 1.58 3.65 -1.64", "O 0.00 3.96 -1.86", "Si -2.89 0.88 3.25", "Si 2.89 0.88 3.25"]}, "warnings_in_any_run_including_those_set_aside": {"cutoff_below_recommended": "The cutoff of 420 eV is below the recommended 500 eV.", "neb_end_point": "The first end point is at least 0.338 eV higher than another geometry on the same side of the energy maximum, so the barrier from this end point is underestimated.", "lost_moment": "An atom or the cell lost its initial magnetic moment."}, "run_times": ["a first look at one charge, with several r²SCAN relaxations side by side, in our DFT code (81 atoms): 141 s on 16 vCPUs (AMD EPYC).", "a stretch of the search, which is many r²SCAN relaxations and elastic bands, in our DFT code, 3 runs (81 to 241 atoms): 1,192 to 6,817 s each on 16 vCPUs (AMD EPYC).", "r²SCAN single point, in our DFT code, 2 runs (81 atoms): 14 to 16 s each on 16 vCPUs (AMD EPYC).", "r²SCAN single point, at the higher cutoff and on the finer mesh, in our DFT code, 2 runs (241 atoms): 42 to 44 s each on 16 vCPUs (AMD EPYC).", "relaxations in r²SCAN and then in HSE06, in our DFT code (81 atoms): 60 s on 16 vCPUs (AMD EPYC).", "elastic bands in r²SCAN and then in HSE06, with their ends' relaxations, in our DFT code (81 atoms): 238 s on 16 vCPUs (AMD EPYC).", "HSE06 single point, in our DFT code (81 atoms): 42 s on 16 vCPUs (AMD EPYC).", "r²SCAN single points that test a closed shell against spin-polarised states, in our DFT code, 2 runs (81 to 241 atoms): 44 to 158 s each on 16 vCPUs (AMD EPYC).", "r²SCAN and HSE06 single points that test a closed shell against spin-polarised states, in our DFT code (81 atoms): 138 s on 16 vCPUs (AMD EPYC)."]}